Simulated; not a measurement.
{"formula": "Cs3OsO5", "space_group": "Cmcm", "property": "electric field gradients and quadrupole couplings", "method": {"name": "r²SCAN", "program": "dft", "known_error": "These runs use the DFT code's usual PAW data, as the ground state did."}, "notes": ["The gradients are for atoms at rest. Vzz is the tensor's principal value of largest size. A coupling is the size of eQVzz/h, for the isotope's tabulated quadrupole moment Q (Stone, IAEA, INDC(NDS)-0833, 2021). A site's number counts its element's sites in the structure's order.", "Spin–orbit coupling is left out, which can move the gradients at and beside Os. In our tests it moved some heavy elements' by next to nothing, and Bi's in Bi₂Se₃ by over half.", "We haven't compared a gradient at Os with measurement, so the known error doesn't cover it.", "The gradients are those of the magnetic state, whose order, uneven filling of the orbitals or slight distortion can give a site a gradient or an asymmetry that the structure's symmetry forbids. Where it makes a site's atoms differ, the largest is given. An NQR line leaves out the hyperfine field of that order, which would split it.", "The gradient at Os depends on how its open d shell is filled, which spin–orbit coupling, left out here, can change. In our tests on four salts of Fe with nearly degenerate d orbitals, the splittings were mostly 1.6 to 3 times too large.", "The remaining notes are on the crystal's structure and ground state.", "The magnetic orders were compared without spin–orbit coupling, which is strong on Os, and can change which is lowest.", "r²SCAN can choose the wrong magnetic order, or give one to a crystal that really has none."], "caution": "Some of these results are doubtful; see the notes after them.", "structure": {"cell": {"a": 9.757, "b": 8.721, "c": 9.121}, "sites": [["Cs", "4c", 0, 0.2014, 0.25], ["Cs", "8e", 0.2723, 0, 0], ["Os", "4c", 0, 0.7475, 0.25], ["O", "4c", 0, 0.5392, 0.25], ["O", "8f", 0, 0.1608, 0.5758], ["O", "8g", 0.1924, 0.7452, 0.25]], "relaxed_in": "r²SCAN", "starting_structure": "a guess, made by putting other elements into another crystal's structure, and relaxing or resizing it with learned potentials"}, "values": {"sites": {"Cs1": {"Vzz_1e21_V_per_m2": 4.88, "asymmetry": 0.73, "isotope": "133Cs", "quadrupole_coupling_size_MHz": 0.405, "highest_NQR_line_MHz": 0.082}, "Cs2": {"Vzz_1e21_V_per_m2": -5.28, "asymmetry": 0.4, "isotope": "133Cs", "quadrupole_coupling_size_MHz": 0.438, "highest_NQR_line_MHz": 0.092}, "Os": {"Vzz_1e21_V_per_m2": -53.5, "asymmetry": 0.51, "Vzz_axis": "along a (towards a neighbouring O)", "isotope": "189Os", "quadrupole_coupling_size_MHz": 1112, "highest_NQR_line_MHz": 580}, "O1": {"Vzz_1e21_V_per_m2": -12.1, "asymmetry": 0.76, "isotope": "17O", "quadrupole_coupling_size_MHz": 7.51, "highest_NQR_line_MHz": 2.07}, "O2": {"Vzz_1e21_V_per_m2": -7.47, "asymmetry": 0.97, "isotope": "17O", "quadrupole_coupling_size_MHz": 4.62, "highest_NQR_line_MHz": 1.23}, "O3": {"Vzz_1e21_V_per_m2": -4.22, "asymmetry": 0.16, "isotope": "17O", "quadrupole_coupling_size_MHz": 2.61, "highest_NQR_line_MHz": 0.78}}}, "ground_state": {"method": "r²SCAN", "program": "dft", "energy_above_hull_meV_per_atom": 0, "magnetic_order": "antiferromagnetic"}, "notes_on_the_results": {"notes": ["By Löwdin's projections in the DFT code, Os's d orbitals hold 5.54 electrons, and dxy + dx²−y² − (dxz + dyz)/2 − dz² is −0.20, with z along the axis of Vzz. These counts move charge from anions to cations, so they compare only between sites with like neighbours, and to about 0.03 electron. A positive imbalance makes Vzz more positive, but uneven p orbitals, which aren't counted, often outweigh it.", "Where the asymmetry is near 1, Vzz's sign and axis say little.", "The remaining notes are on the crystal's structure and ground state.", "Without a U, the gap in r²SCAN of a compound with moments on an open d shell can be several times too narrow."]}, "run_times": {"this_property": ["r²SCAN single point with electric field gradients (18 atoms, 108 k-points, spin-polarised): 3.5 min on 4 vCPUs (Intel Xeon).", "r²SCAN single point (18 atoms, 108 k-points, spin-polarised): 33 s on 16 vCPUs (AMD EPYC).", "Together these used 23 vCPU-minutes."]}}